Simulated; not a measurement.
{"formula": "Fe3(SO4)4·14H2O", "space_group": "P-1", "property": "Bader charges", "method": {"name": "r²SCAN+U+rVV10 (U = 2.5 eV on Fe), with Bader's analysis of the density", "program": "our DFT code", "known_error": "In our tests on over 100 crystals, our DFT code's and VASP's mean charges of an element differed by 0.01 e in the median, and by about 0.3 e at most, in perchlorates, where our DFT code's match a calculation with all the electrons."}, "notes": ["Sites are numbered by element in the order of the structure's list, and are given only where an element's atoms differ by 0.05 e or more.", "A Bader charge is not an oxidation state: in a salt it's usually smaller, and in an alloy it also counts how the atoms share the space.", "Our own script averages the atoms' charges, and gives any maximum of the density on a bond between two like atoms of a non-metal or metalloid to those atoms.", "The remaining notes are on the crystal's structure and ground state.", "In our tests on oxides, the gap in r²SCAN with a U missed measured ones by 0.5 eV on average, and was about as often too wide as too narrow.", "r²SCAN+U+rVV10 can choose the wrong magnetic order, or give one to a crystal that really has none."], "caution": "The crystal's structure or ground state is in some doubt; see the notes after the results.", "values": {"mean_charges_e": {"Fe": 1.91, "H": 0.65, "S": 4.09, "O": -1.34}, "charges_of_unlike_sites_e": {"Fe1": 1.62, "Fe2": 2.05, "O1": -1.41, "O2": -1.42, "O3": -1.28, "O4": -1.26, "O5": -1.28, "O6": -1.41, "O7": -1.41, "O8": -1.39, "O9": -1.27, "O10": -1.25, "O11": -1.41, "O12": -1.28, "O13": -1.27, "O14": -1.39, "O15": -1.41}, "mean_basin_volumes_Å3": {"Fe": 8.2, "H": 1.6, "S": 3.5, "O": 16.6}}, "structure": {"cell": {"a": 6.376, "b": 6.274, "c": 14.911, "alpha": 86.6, "beta": 91.9, "gamma": 79.69}, "sites": [["Fe", "1a", 0, 0, 0], ["Fe", "2i", 0.3974, 0.3501, 0.3175], ["H", "2i", 0.0033, 0.7489, 0.1643], ["H", "2i", 0.022, 0.3836, 0.2363], ["H", "2i", 0.0881, 0.141, 0.2773], ["H", "2i", 0.1656, 0.2567, 0.1165], ["H", "2i", 0.1959, 0.3422, 0.0158], ["H", "2i", 0.2306, 0.8123, 0.1473], ["H", "2i", 0.1902, 0.3124, 0.4763], ["H", "2i", 0.2479, 0.4996, 0.6213], ["H", "2i", 0.2848, 0.0822, 0.4435], ["H", "2i", 0.2966, 0.9904, 0.6766], ["H", "2i", 0.3047, 0.6825, 0.5521], ["H", "2i", 0.3454, 0.7301, 0.9463], ["H", "2i", 0.3927, 0.9644, 0.9185], ["H", "2i", 0.4773, 0.0468, 0.7413], ["S", "2i", 0.0921, 0.7732, 0.3853], ["S", "2i", 0.3719, 0.3986, 0.8368], ["O", "2i", 0.0251, 0.0305, 0.6658], ["O", "2i", 0.0551, 0.3606, 0.5782], ["O", "2i", 0.0857, 0.8209, 0.1222], ["O", "2i", 0.1123, 0.2619, 0.0546], ["O", "2i", 0.1464, 0.2619, 0.2465], ["O", "2i", 0.1742, 0.4107, 0.7806], ["O", "2i", 0.2277, 0.8345, 0.4581], ["O", "2i", 0.2337, 0.6466, 0.3208], ["O", "2i", 0.2934, 0.2385, 0.4358], ["O", "2i", 0.3123, 0.8838, 0.9578], ["O", "2i", 0.3323, 0.4504, 0.9294], ["O", "2i", 0.3462, 0.6011, 0.6109], ["O", "2i", 0.4529, 0.9652, 0.6881], ["O", "2i", 0.4958, 0.5634, 0.7987], ["O", "2i", 0.5006, 0.1772, 0.8332]], "relaxed_in": "r²SCAN+U+rVV10 (U = 2.5 eV on Fe)", "starting_structure": "a measured one from the Crystallography Open Database"}, "ground_state": {"method": "r²SCAN+U+rVV10", "program": "our DFT code", "energy_above_hull_meV_per_atom": 2, "magnetic_order": "ferromagnetic", "kind_of_order_is_decided_in_this_method": false}, "notes_on_the_results": {"notes": ["The remaining notes are on the crystal's structure and ground state.", "The magnetic order is undecided, since the lowest states are too close to rank with confidence."]}, "run_times": {"this_property": ["Our DFT code, r²SCAN+U+rVV10 single point with Bader charges (65 atoms, 72 k-points, spin-polarised): 7.0 min on 16 vCPUs (Intel Xeon)."]}}